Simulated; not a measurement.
{"formula": "C26H22N4O2", "space_group": "P-1", "property": "spin–orbit splittings at the band edges", "method": {"name": "r²SCAN with spin–orbit coupling", "program": "dft", "known_error": "In our tests on 11 semiconductors with no atom heavier than tellurium, r²SCAN's split-off energies were typically 5% under the measured ones (in Carrier and Wei, arXiv:cond-mat/0403409), while its gaps are usually too narrow, and its spin splittings have had only one test against measurement (Sakano et al., arXiv:1205.3005)."}, "notes": ["The bands, and so the gap, were made self-consistent with spin–orbit coupling, with no atom moved.", "The crystal has an inversion, which with time reversal keeps every level twofold, so no band's spins are split.", "Coordinates of k are in the reciprocal axes of the conventional cell.", "The remaining notes are on the crystal's structure and ground state.", "In a crystal of molecules, the gap in r²SCAN+rVV10 was typically 35 to 45% narrower than by G₀W₀ in our tests."], "structure": {"cell": {"a": 7.784, "b": 8.266, "c": 9.043, "alpha": 111.02, "beta": 109.57, "gamma": 95.57}, "sites": [["C", "2i", 0.033, 0.2215, 0.4714], ["C", "2i", 0.0622, 0.3497, 0.0139], ["C", "2i", 0.1181, 0.0976, 0.3895], ["C", "2i", 0.1271, 0.3212, 0.6496], ["C", "2i", 0.1266, 0.6658, 0.0803], ["C", "2i", 0.1518, 0.7598, 0.6273], ["C", "2i", 0.1883, 0.5177, 0.0943], ["C", "2i", 0.2147, 0.8078, 0.8048], ["C", "2i", 0.2736, 0.699, 0.5479], ["C", "2i", 0.2888, 0.0791, 0.4875], ["C", "2i", 0.2975, 0.2922, 0.7355], ["C", "2i", 0.3934, 0.7966, 0.8938], ["C", "2i", 0.4507, 0.6952, 0.648], ["H", "2i", 0.0507, 0.0136, 0.252], ["H", "2i", 0.0711, 0.421, 0.7221], ["H", "2i", 0.1256, 0.8531, 0.8731], ["H", "2i", 0.2264, 0.7951, 0.144], ["H", "2i", 0.2566, 0.2273, 0.08], ["H", "2i", 0.2343, 0.6615, 0.4111], ["H", "2i", 0.3356, 0.5335, 0.1686], ["H", "2i", 0.3559, 0.9826, 0.4252], ["H", "2i", 0.3714, 0.3686, 0.8743], ["H", "2i", 0.4461, 0.8335, 0.032], ["H", "2i", 0.4492, 0.3451, 0.409], ["O", "2i", 0.1153, 0.2014, 0.0235], ["N", "2i", 0.3798, 0.1738, 0.6582], ["N", "2i", 0.4884, 0.256, 0.1817]], "relaxed_in": "r²SCAN+rVV10", "starting_structure": "a measured one from the Crystallography Open Database"}, "values": {"r²SCAN_gap_without_the_coupling_eV": 2.01, "r²SCAN_gap_with_the_coupling_eV": 2.01, "valence_top_at": "near k = (0.33, 0.33, −0.67)", "conduction_bottom_at": "zone-boundary point k = (0.5, 0.5, −0.5)", "valence_spin_splitting_meV": 0, "valence_spin_splitting_coefficient_α_eV_Å": 0, "conduction_spin_splitting_meV": 0, "conduction_spin_splitting_coefficient_α_eV_Å": 0}, "ground_state": {"method": "r²SCAN+rVV10", "program": "dft", "energy_above_hull_meV_per_atom": 203, "magnetic_order": "none"}, "notes_on_the_results": {"notes": ["Without the coupling, neither edge is a threefold level that lies clear of the other bands, so no split-off energy is given.", "The remaining notes are on the crystal's structure and ground state.", "Its volume ends 6% smaller than in the measured structure from which it began. The calculation leaves out thermal and zero-point expansion."]}, "run_times": {"this_property": ["r²SCAN single point, 2 runs (54 atoms): 8 s (3×3×3 k-mesh) and 19 s (96 k-points) on 16 vCPUs (AMD EPYC).", "r²SCAN single point with band energies, 3 runs (54 atoms, 3×3×3 k-mesh): from 12 s (bands at 38 k-points) to 24 s (bands at 126 k-points) on 16 vCPUs (AMD EPYC), summing to 48 s.", "r²SCAN+SOC single point with band energies (54 atoms, 3×3×3 k-mesh, with a search for the band edges over many further k-points): 20 s on 16 vCPUs (AMD EPYC).", "Together these used 25 vCPU-minutes."]}}